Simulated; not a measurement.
{"formula": "Ag2BiTe3", "space_group": "Cmcm", "property": "Bader charges", "method": {"name": "r²SCAN+rVV10, with Bader's analysis of the density", "program": "our DFT code", "known_error": "In our tests on over 100 crystals, our DFT code's and VASP's mean charges of an element differed by 0.01 e in the median, and by about 0.3 e at most, in perchlorates, where our DFT code's match a calculation with all the electrons."}, "notes": ["Sites are numbered by element in the order of the structure's list, and are given only where an element's atoms differ by 0.05 e or more.", "A Bader charge is not an oxidation state: in a salt it's usually smaller, and in an alloy it also counts how the atoms share the space.", "Our own script averages the atoms' charges, and gives any maximum of the density on a bond between two like atoms of a non-metal or metalloid to those atoms.", "Electrons between the atoms, as in an electride, count as an atom's unless the density has a maximum there.", "The values leave out spin–orbit coupling."], "caution": "The crystal's structure or ground state is in some doubt; see the notes after the results.", "values": {"mean_charges_e": {"Ag": 0.22, "Bi": 0.72, "Te": -0.39}, "charges_of_unlike_sites_e": {"Te1": -0.35, "Te2": -0.42, "Te3": -0.4}, "mean_basin_volumes_Å3": {"Ag": 20.8, "Bi": 25.6, "Te": 32.7}}, "structure": {"cell": {"a": 6.02, "b": 18.041, "c": 6.087}, "sites": [["Ag", "4c", 0, 0.0782, 0.25], ["Ag", "4c", 0, 0.7533, 0.25], ["Bi", "4c", 0, 0.4102, 0.25], ["Te", "4c", 0, 0.243, 0.25], ["Te", "4c", 0, 0.5904, 0.25], ["Te", "4c", 0, 0.9164, 0.25]], "relaxed_in": "r²SCAN+rVV10", "starting_structure": "a calculated one from the Alexandria database"}, "ground_state": {"method": "r²SCAN+rVV10", "program": "our DFT code", "energy_above_hull_meV_per_atom": 81, "magnetic_order": "none"}, "notes_on_the_results": {"notes": ["The remaining notes are on the crystal's structure and ground state.", "The crystal's relaxation began in space group Cc with 12 atoms in the primitive cell, and ended within 0.03 Å of the higher symmetry of space group Cmcm.", "Started from a learned potential's guess instead, DFT relaxes the crystal into another form, with space group C2/c and 27.29 Å³ per atom, which is 32 meV per atom lower, and which the energy above the hull doesn't count."]}, "run_times": {"this_property": ["Our DFT code, r²SCAN+rVV10 single point with Bader charges (12 atoms, 270 k-points): 77 s on 16 vCPUs (Intel Xeon)."]}}